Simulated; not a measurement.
{"layers_of": "acac", "formula": "C5H7O2", "series": "Only the coverage changes.", "abbreviations": {"acac": "acetylacetonate, C5H7O2"}, "face": "NiSi(111)", "about": "Part of a network of reactions for the thermal atomic layer deposition of NiSi on itself. The slab was cut from the crystal at rev-vdW-DF2's lattice (a = 5.156, b = 3.364, c = 5.600 Å), and is 8.2 Å thick, with its lowest 57% of atoms held and Ni and Si outermost. In rev-vdW-DF2 it had the lowest surface energy, by only 1 to 3%, of 39 endings of 9 low-index faces that aren't polar, each in its smallest cell, at chemical potentials midway between those of the film's equilibria with its two neighbouring solids. In rev-vdW-DF2's tests of this slab with Cl, CO and an adatom, a finer k-mesh than the energies' moved an energy of adsorption by up to 0.01 eV (0.8%), a wider cell (where the site was the same) by 0.009 eV (0.7%), and more held layers by 0.03 eV (2.3%), where the percentages are of those energies' mean size.", "method": "Plane-wave PAW DFT in our DFT code. rev-vdW-DF2 made the structures and vibrations, from starts that learned potentials proposed, and r²SCAN+rVV10, optB88-vdW and RPBE are single points on those structures. optB88-vdW is close kin to rev-vdW-DF2, so their agreement shows little. RPBE has no dispersion, so it binds large fragments too weakly, to the slab and to each other. A star marks what is adsorbed. Energies are electronic, with no zero-point energy unless they say so. PET-MAD ran with D3 dispersion. The slab is Ni42Si48, with its lowest 51 atoms held, in a cell of 1.16 nm² by 30 Å, with a dipole correction. Its k-mesh is 2×2 shifted for structures and 3×3 shifted for energies, which are extrapolated from a Gaussian smearing of 0.2 eV. Each energy had a search for lower electronic states. rev-vdW-DF2's also tested for a magnet, and the other methods have spin only where it found one. Each layer is the lowest that was found with every copy whole and touching the slab, and with no atom of the slab over about 1.8 Å from its site. It has to repeat with the cell, so an order that doesn't fit is missed. Copies may not come within bonding distance, of about 1.25 single bonds, except by metal, Si or B atoms, or as bare P. Nothing here tests a layer against breaking up, or against a compound of the film. The cell holds only a few copies, and some counts can't pack evenly in it. So where the binding jumps, and by how much, depends on the cell as well as on the ligand. ", "known_errors": ["Against 9 binding energies of H, O and small molecules on Ru, Rh and Ir, derived from measurements, the mean absolute error was 0.33 eV (29% of the mean size) in rev-vdW-DF2, 0.49 (43%) in r²SCAN+rVV10, 0.33 (29%) in optB88-vdW and 0.29 (25%) in RPBE. In rev-vdW-DF2, all of them were too strong. RPBE's error is mostly that of NH₃ and two alkanes, which it binds too weakly or not at all. In rev-vdW-DF2, 7 differences between them of over 0.2 eV (0.61 on average) were 25% off, and 100% had the right sign. So rev-vdW-DF2 missed our pass mark (0.2 eV and 25%, with differences under 50% off and 85% right in sign). Trends between faces are barely tested. No measured case had a halogen, a precursor or a large ligand, or was on Mo or a compound.", "Against the 7 densest layers seen in vacuum on Ru and Rh, the mean absolute error was 0.10 of a layer (17% of the mean size) in rev-vdW-DF2, 0.14 (23%) in r²SCAN+rVV10, 0.10 (17%) in optB88-vdW and 0.08 (14%) in RPBE. Ours end where one more molecule binds by under 30 kT, partly at assumed temperatures, and Cl's and Br's were 56% and 31% too dense in rev-vdW-DF2, though slow sticking may limit the measured ones. Against 2 measured falls of binding with coverage on Ru, the mean absolute error was 0.18 eV (41% of the mean size) in rev-vdW-DF2, 0.15 (34%) in r²SCAN+rVV10, 0.18 (40%) in optB88-vdW and 0.07 (16%) in RPBE. So rev-vdW-DF2 met our pass mark (20% in the layers, and 0.2 eV and 50% in the falls). No measured case was of a large ligand, or on Mo or a compound.", "For 42 random fragments and faces, a search twice as long from another seed differed by 0.010 eV a copy on average over 216 counts (4% of their mean change with coverage), and 0.24 at worst, where no atom of the slab had moved by over 0.8 Å. Where one had, it was 0.037 eV a copy on average over 69 counts (11% of their mean change with coverage), and 0.23 at worst.", "In 54 random cases with no spin in the narrower cells, VASP's r²SCAN+rVV10 gave the changes in a copy's mean energy with coverage within 0.011 eV of this program's on average (2.4% of their mean size), and 0.05 eV at worst."], "search": "At each count the learned potential PET-MAD began 48 to 96 relaxations, of ordered and random arrangements and of changes to the lowest. Another learned potential also ranked the lowest, with short anneals. DFT relaxed up to 5 of each count, and a lower one may exist.", "reaction": "5 CH4(g) + 2 H2O(g) → acac* + 8.5 H2(g)", "how_to_read": "A further copy's energy is the mean for those added since the row before. Structures have z from the clean slab's highest atom, and leave out H. Distances between copies leave out H.", "clean_face_in_rev-vdW-DF2": {"sides_Å": [[12.21, 0.0], [-3.64, 9.48]], "repeats_of_its_smallest_cell": 3, "work_function_eV": 4.92}, "layers": [{"copies": 1, "per_nm²": 0.9, "each_further_copy_eV": {"r²SCAN+rVV10": 3.64, "optB88-vdW": 3.13, "RPBE": 5.45, "signs": "agree"}, "in_rev-vdW-DF2": {"copies_by_their_bonds": {"C to 1 Si (×2); O to 1 Ni; O to 1 Si": 1}, "bonds_to_the_slab_Å": {"C–Si": "1.95 to 2.00", "O–Ni": "2.07", "O–Si": "1.69"}, "mean_bader_charge_e": -1.96, "work_function_eV": 4.01, "largest_move_of_a_slab_atom_Å": 0.4, "structure_Å": "C 7.89 3.17 2.65; C 8.82 3.03 1.46; O 9.04 1.62 1.25; C 10.19 3.79 1.70; C 11.15 2.95 2.46; C 11.37 3.18 3.92; O 11.79 2.04 1.88"}}, {"copies": 2, "per_nm²": 1.7, "each_further_copy_eV": {"rev-vdW-DF2": 3.34, "r²SCAN+rVV10": 3.75, "optB88-vdW": 2.97, "RPBE": 5.72, "range": "2.75 eV, 70% of their mean size (0.78 eV without RPBE)", "signs": "agree"}, "mean_of_all_copies_eV": {"rev-vdW-DF2": 3.32, "r²SCAN+rVV10": 3.69, "optB88-vdW": 3.05, "RPBE": 5.59}, "in_rev-vdW-DF2": {"copies_by_their_bonds": {"C to 1 Si; O to 1 Si (×2)": 2}, "bonds_to_the_slab_Å": {"C–Si": "2.01 to 2.02", "O–Si": "1.67 to 1.69"}, "to_the_nearest_other_copy_Å": "3.34", "mean_bader_charge_e": -2.08, "work_function_eV": 4.31, "largest_move_of_a_slab_atom_Å": 0.3, "structure_Å": "C 1.87 5.16 2.41; C 3.04 5.80 1.66; O 4.04 4.77 1.45; C 3.50 7.00 2.42; C 4.67 7.65 2.41; C 4.98 8.83 3.27; O 5.73 7.28 1.62; C 0.18 -1.01 2.42; C 1.40 -0.44 1.70; O 2.31 -1.55 1.46; C 1.98 0.63 2.57; C 3.21 1.17 2.58; C 3.72 2.11 3.63; O 4.17 0.88 1.65"}}, {"copies": 3, "per_nm²": 2.6, "each_further_copy_eV": {"rev-vdW-DF2": 3.23, "r²SCAN+rVV10": 3.6, "optB88-vdW": 2.98, "RPBE": 5.72, "range": "2.74 eV, 71% of their mean size (0.62 eV without RPBE)", "signs": "agree"}, "mean_of_all_copies_eV": {"r²SCAN+rVV10": 3.66, "optB88-vdW": 3.03, "RPBE": 5.63}, "in_rev-vdW-DF2": {"copies_by_their_bonds": {"C to 1 Si; O to 1 Si (×2)": 2, "C to 1 Si (×2); O to 1 Ni; O to 1 Si": 1}, "bonds_to_the_slab_Å": {"C–Si": "1.96 to 2.03", "O–Ni": "2.09", "O–Si": "1.67 to 1.70"}, "to_the_nearest_other_copy_Å": "3.05 to 3.34", "mean_bader_charge_e": -2.06, "work_function_eV": 3.79, "largest_move_of_a_slab_atom_Å": 0.37, "structure_Å": "C 0.18 -1.05 2.41; C 1.41 -0.48 1.70; O 2.30 -1.61 1.44; C 2.01 0.55 2.59; C 3.23 1.13 2.58; C 3.72 2.05 3.65; O 4.19 0.90 1.64; C 1.81 5.18 2.42; C 3.01 5.80 1.70; O 3.98 4.74 1.49; C 3.51 6.94 2.54; C 4.69 7.59 2.53; C 5.06 8.64 3.53; O 5.70 7.32 1.65; C 7.82 3.21 2.60; C 8.79 3.06 1.44; O 9.04 1.65 1.27; C 10.13 3.87 1.68; C 11.09 3.05 2.45; C 11.28 3.26 3.92; O 11.72 2.14 1.87"}}, {"copies": 4, "per_nm²": 3.5, "each_further_copy_eV": {"rev-vdW-DF2": 6.2, "r²SCAN+rVV10": 6.78, "optB88-vdW": 5.78, "RPBE": 9.18, "range": "3.40 eV, 49% of their mean size (1.00 eV without RPBE)", "signs": "agree"}, "mean_of_all_copies_eV": {"rev-vdW-DF2": 4.02, "r²SCAN+rVV10": 4.44, "optB88-vdW": 3.71, "RPBE": 6.52}, "in_rev-vdW-DF2": {"copies_by_their_bonds": {"O to 1 Si (×2)": 2, "C to 1 Si; O to 1 Si (×2)": 1, "C to 1 Ni; O to 1 Si (×2)": 1}, "bonds_to_the_slab_Å": {"C–Ni": "2.04", "C–Si": "2.01", "O–Si": "1.69 to 1.76"}, "to_the_nearest_other_copy_Å": "2.50 to 3.18", "mean_bader_charge_e": -1.55, "work_function_eV": 3.08, "largest_move_of_a_slab_atom_Å": 0.39, "structure_Å": "C 0.96 -1.74 3.56; C 2.10 -1.47 2.64; O 1.98 -1.96 1.45; C 3.27 -0.85 3.18; C 4.10 0.11 2.65; C 5.37 0.49 3.32; O 3.73 0.86 1.61; C 6.64 3.96 2.84; C 8.09 4.01 2.51; O 8.50 3.62 1.34; C 9.07 4.44 3.39; C 10.42 4.61 3.08; C 11.37 4.91 4.20; O 10.95 4.57 1.88; C 1.82 5.73 2.43; C 3.15 5.98 1.73; O 3.74 4.67 1.42; C 3.98 6.67 2.76; C 5.25 7.12 2.73; C 6.04 7.38 3.99; O 6.01 7.27 1.63; C -3.30 1.04 3.81; C -2.39 1.10 2.62; O -3.10 0.91 1.48; C -1.06 1.32 2.74; C 0.03 1.55 1.74; C 1.06 2.47 2.38; O 0.79 0.31 1.48"}}, {"copies": 5, "per_nm²": 4.3, "each_further_copy_eV": {"rev-vdW-DF2": 5.87, "r²SCAN+rVV10": 6.53, "optB88-vdW": 5.59, "RPBE": 7.83, "range": "2.24 eV, 35% of their mean size (0.94 eV without RPBE)", "signs": "agree"}, "mean_of_all_copies_eV": {"rev-vdW-DF2": 4.39, "r²SCAN+rVV10": 4.86, "optB88-vdW": 4.09, "RPBE": 6.78}, "in_rev-vdW-DF2": {"copies_by_their_bonds": {"O to 1 Si": 3, "C to 1 Ni; C to 1 Si; O to 1 Si; O to 2 Si": 1, "C to 1 Si (×2); O to 1 Ni; O to 1 Si": 1}, "bonds_to_the_slab_Å": {"C–Ni": "2.10", "C–Si": "1.93 to 1.99", "O–Ni": "2.02", "O–Si": "1.70 to 1.88"}, "to_the_nearest_other_copy_Å": "2.78 to 2.95", "mean_bader_charge_e": -1.32, "work_function_eV": 3.32, "largest_move_of_a_slab_atom_Å": 0.49, "structure_Å": "C 4.79 2.60 3.48; C 5.02 2.02 2.13; O 4.12 1.20 1.64; C 6.21 2.31 1.44; C 7.18 1.18 1.12; C 7.63 0.53 2.41; O 8.36 1.96 0.59; C -3.16 6.66 2.65; C -1.80 7.26 2.83; O -1.07 7.46 1.74; C -1.34 7.59 4.08; C -0.11 8.26 4.45; C 0.01 8.58 5.94; O 0.79 8.61 3.67; C 8.70 3.79 5.85; C 9.06 3.70 4.37; O 8.17 3.45 3.55; C 10.44 3.99 4.05; C 11.06 4.14 2.83; C 12.47 4.59 2.80; O 10.47 3.98 1.64; C -2.38 0.11 5.10; C -1.49 0.01 3.87; O -1.77 -0.77 2.96; C -0.31 0.84 3.89; C 0.71 0.90 2.98; C 1.88 1.75 3.28; O 0.80 0.17 1.88; C 2.72 6.41 2.75; C 3.57 6.20 1.49; O 3.73 4.77 1.26; C 4.95 6.90 1.69; C 5.83 5.97 2.43; C 5.84 5.93 3.93; O 6.52 5.15 1.80"}}, {"copies": 6, "per_nm²": 5.2, "mean_of_all_copies_eV": {"rev-vdW-DF2": 5.26, "r²SCAN+rVV10": 5.76, "optB88-vdW": 4.96, "RPBE": 7.95}, "in_rev-vdW-DF2": {"copies_by_their_bonds": {"O to 1 Si": 2, "O to 1 Ni and 1 Si; O to 1 Si": 1, "C to 1 Si; O to 1 Si (×2)": 1, "C to 1 Ni; O to 1 Si (×2)": 1, "C to 1 Ni; C to 1 Si; O to 1 Si; O to 2 Si": 1}, "bonds_to_the_slab_Å": {"C–Ni": "2.05", "C–Si": "1.93 to 2.00", "O–Ni": "2.19", "O–Si": "1.66 to 1.90"}, "to_the_nearest_other_copy_Å": "2.41 to 2.82", "mean_bader_charge_e": -1.46, "work_function_eV": 4.36, "largest_move_of_a_slab_atom_Å": 1.4, "structure_Å": "C -0.86 9.32 4.15; C -0.25 8.04 3.70; O -0.62 7.55 2.50; C 0.60 7.34 4.52; C 1.17 7.79 5.79; C 1.98 6.72 6.52; O 1.07 8.92 6.28; C 6.88 4.54 3.07; C 8.06 4.07 2.30; O 8.06 4.24 0.97; C 9.14 3.61 3.03; C 10.50 3.89 2.79; C 11.35 4.23 3.98; O 10.95 4.33 1.66; C 1.79 5.78 1.99; C 3.18 5.95 1.47; O 3.78 4.66 1.14; C 3.89 6.50 2.65; C 5.15 6.92 2.79; C 5.63 7.25 4.18; O 6.01 7.06 1.76; C 10.00 0.96 4.39; C 10.56 1.01 2.99; O 9.85 0.38 2.06; C 11.76 1.59 2.77; C 12.61 1.74 1.56; C 13.59 2.81 1.95; O 13.46 0.59 1.26; C 4.44 2.51 3.35; C 4.78 1.86 2.05; O 3.89 1.07 1.52; C 6.02 2.10 1.39; C 6.97 0.93 1.17; C 7.10 0.18 2.47; O 8.26 1.64 0.76; C 9.19 5.97 6.90; C 8.91 6.94 5.76; O 8.60 8.11 6.03; C 9.07 6.36 4.43; C 8.94 6.99 3.22; C 8.58 8.39 3.14; O 9.05 6.37 2.03"}}], "denser_layers": "The search stopped once further copies bound over 3.5 eV more weakly than a lone one on PET-MAD. Beyond 5 in the cell further copies bind over 3.5 eV more weakly than a lone one in rev-vdW-DF2, so those rows are forced packings. A real layer may saturate well before that, or take up more by rebuilding the face further.", "unevenness": "In rev-vdW-DF2 these counts lie above patches of a thinner and a denser layer: 4 (0.17 eV a cell). Either the copies gather into islands, or the denser layer rebuilds the face, or the cell or the search missed a lower arrangement.", "whether_the_methods_agree_on_further_copies": {"margin_eV": 0.05, "on_each_member's_sign": {"agree": 5, "disagree": 0}, "on_each_pair's_order": {"agree": 7, "disagree": 2, "too_close_to_tell": 1}}, "doubts": ["Some of these results are doubtful; see the notes after them."], "notes_on_the_results": {"doubts": ["With 6 in the cell, atoms of the slab move by up to 1.4 Å, which the listed structures don't show. So those energies include a lifting of atoms or a rebuilding of the face, which wasn't searched for itself. They can lie several eV a cell above the lowest, so no further copy's energy is listed between such a row and the next."]}, "run_times": ["a search for a fragment's layers with the learned potential PET-MAD (174 atoms): 5,190 s on 16 vCPUs (AMD EPYC).", "anneals by molecular dynamics, and relaxations with a learned potential, and not DFT, 6 runs (104 to 174 atoms): 55 to 130 s each on one shared H100.", "relaxations with a learned potential, and not DFT, 6 runs (104 to 174 atoms): 2 to 4 s each on one shared H100.", "rev-vdW-DF2 relaxation of a slab in our DFT code, 27 runs (90 to 174 atoms): 40 to 754 s each on 16 vCPUs (AMD EPYC).", "rev-vdW-DF2 single point on a slab in our DFT code, with a search for lower electronic states, 8 runs (90 to 174 atoms): 38 to 568 s each on 16 vCPUs (AMD EPYC, Intel Xeon).", "r²SCAN+rVV10 single point on a slab in our DFT code, with a search for lower electronic states, 7 runs (90 to 174 atoms): 147 to 456 s each on 16 vCPUs (AMD EPYC).", "optB88-vdW single point on a slab in our DFT code, with a search for lower electronic states, 7 runs (90 to 174 atoms): 51 to 103 s each on 16 vCPUs (AMD EPYC, Intel Xeon).", "RPBE single point on a slab in our DFT code, with a search for lower electronic states, 7 runs (90 to 174 atoms): 46 to 93 s each on 16 vCPUs (AMD EPYC)."]}